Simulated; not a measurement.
{"formula": "Mg3Pd2Zn4", "space_group": "C2/m", "property": "Bader charges", "method": {"name": "r²SCAN, with Bader's analysis of the density", "program": "our DFT code", "known_error": "In our tests on over 100 crystals, our DFT code's and VASP's mean charges of an element differed by 0.01 e in the median, and by about 0.3 e at most, in perchlorates, where our DFT code's match a calculation with all the electrons."}, "notes": ["Sites are numbered by element in the order of the structure's list, and are given only where an element's atoms differ by 0.05 e or more.", "A Bader charge is not an oxidation state: in a salt it's usually smaller, and in an alloy it also counts how the atoms share the space.", "Our own script averages the atoms' charges, and gives any maximum of the density on a bond between two like atoms of a non-metal or metalloid to those atoms.", "Electrons between the atoms, as in an electride, count as an atom's unless the density has a maximum there."], "values": {"mean_charges_e": {"Mg": 1.55, "Pd": -1.51, "Zn": -0.4}, "charges_of_unlike_sites_e": {"Zn1": -0.32, "Zn2": -0.48}, "mean_basin_volumes_Å3": {"Mg": 6.5, "Pd": 25.4, "Zn": 18.8}}, "structure": {"cell": {"a": 9.547, "b": 4.4, "c": 7.201, "beta": 105.61}, "sites": [["Mg", "2a", 0, 0, 0], ["Mg", "4i", 0.451, 0, 0.6773], ["Pd", "4i", 0.2426, 0, 0.284], ["Zn", "4i", 0.1335, 0, 0.585], ["Zn", "4i", 0.2982, 0, 0.9484]], "relaxed_in": "r²SCAN", "starting_structure": "a calculated one from the Alexandria database"}, "ground_state": {"method": "r²SCAN", "program": "our DFT code", "energy_above_hull_meV_per_atom": 56, "magnetic_order": "none"}, "run_times": {"this_property": ["Our DFT code, r²SCAN single point with Bader charges (9 atoms, 576 k-points): 18 s on 16 vCPUs (Intel Xeon)."]}}